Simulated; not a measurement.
{"formula": "Rb2K3NaBr6", "space_group": "C2/m", "property": "electric field gradients and quadrupole couplings", "method": {"name": "r²SCAN+rVV10", "program": "dft", "known_error": "In our tests on 74 crystals, 83 quadrupole couplings of various elements lay typically 10% from the measured ones, and within 25% four times in five, though small ones can be far off."}, "notes": ["The gradients are for atoms at rest. Vzz is the tensor's principal value of largest size. A coupling is the size of eQVzz/h, for the isotope's tabulated quadrupole moment Q (Stone, IAEA, INDC(NDS)-0833, 2021). A site's number counts its element's sites in the structure's order.", "The remaining notes are on the crystal's structure and ground state.", "The gap of a halide in r²SCAN+rVV10 is typically 25 to 35% too narrow, by our tests."], "caution": "Some of these results are doubtful; see the notes after them.", "values": {"sites": {"Rb": {"Vzz_1e21_V_per_m2": 0.78, "asymmetry": 0.07, "isotope": "87Rb", "quadrupole_coupling_size_MHz": 2.5, "highest_NQR_line_MHz": 1.25}, "K1": {"Vzz_1e21_V_per_m2": 1.36, "asymmetry": 0.67, "isotope": "39K", "quadrupole_coupling_size_MHz": 1.99, "highest_NQR_line_MHz": 1.06}, "K2": {"Vzz_1e21_V_per_m2": -0.58, "asymmetry": 0.81, "isotope": "39K", "quadrupole_coupling_size_MHz": 0.853, "highest_NQR_line_MHz": 0.471}, "Na": {"Vzz_1e21_V_per_m2": -0.146, "asymmetry": 0.42, "isotope": "23Na", "quadrupole_coupling_size_MHz": 0.368, "highest_NQR_line_MHz": 0.19}, "Br1": {"Vzz_1e21_V_per_m2": 3.31, "asymmetry": 0.6, "Vzz_axis": "along its bonds to K and Na", "isotope": "79Br", "quadrupole_coupling_size_MHz": 24.7, "highest_NQR_line_MHz": 13.1}, "Br2": {"Vzz_1e21_V_per_m2": 3.23, "asymmetry": 0.38, "Vzz_axis": "along its bonds to K and Na", "isotope": "79Br", "quadrupole_coupling_size_MHz": 24.1, "highest_NQR_line_MHz": 12.3}}}, "structure": {"cell": {"a": 8.054, "b": 13.931, "c": 7.993, "beta": 109.68}, "sites": [["Rb", "4g", 0, 0.1657, 0], ["K", "2c", 0, 0, 0.5], ["K", "4h", 0, 0.3291, 0.5], ["Na", "2b", 0, 0.5, 0], ["Br", "4i", 0.2748, 0, 0.248], ["Br", "8j", 0.2388, 0.3441, 0.2495]], "relaxed_in": "r²SCAN+rVV10", "starting_structure": "a calculated one from the Alexandria database"}, "ground_state": {"method": "r²SCAN+rVV10", "program": "dft", "energy_above_hull_meV_per_atom": 21, "magnetic_order": "none"}, "notes_on_the_results": {"notes": ["By Löwdin's projections, Br1's p orbital along the axis of Vzz holds 1.92 electrons, and the two across it 1.93 each on average; Br2's p orbital along the axis of Vzz holds 1.92 electrons, and the two across it 1.93 each on average. These counts move charge from anions to cations, so they compare only between sites with like neighbours, and to about 0.03 electron. In our tests an imbalance of under 0.2 electron followed the gradient poorly.", "Where the asymmetry is near 1, Vzz's sign and axis say little."]}, "run_times": {"this_property": ["r²SCAN+rVV10 single point with electric field gradients (12 atoms, 96 k-points): 18 s on 16 vCPUs (Intel Xeon).", "r²SCAN+rVV10 single point (12 atoms, 96 k-points): 15 s on 16 vCPUs (Intel Xeon).", "Together these used 8.8 vCPU-minutes."]}}